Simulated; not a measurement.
{"formula": "W2Cr3Ge", "space_group": "R-3m", "property": "magnetic ground state among collinear orders", "method": {"name": "r²SCAN", "program": "dft", "known_error": "On metals of V to Ni other than oxides and halides in our tests, it told rightly whether a magnet has a net moment or is an antiferromagnet in 82 of 96, made strong magnets' net moments 14% too large on average, and gave moments to 13 of 22 that have no magnetic order. Its competing phases and elements may have used any of our builds. Put on one zero, their energies agreed within 0.13 meV per atom in nine of ten, but about one magnetic run in fifty ended in another state."}, "notes": ["The moments are spins alone, and a site's is that within a sphere whose radius is about 0.4 of its atom's shortest bond.", "The values with spin–orbit coupling rest on a further run, with no atom moved and the spins started along c. All the others leave it out.", "The polarisation is averaged over about 0.1 eV.", "Moments that are too large can reverse the polarisation's sign, as they do in iron.", "r²SCAN puts the magnetic metals Cr, Fe and Co too low in energy beside many of their compounds, so one that has been made can seem unstable, most of all where that element is among its competing phases.", "In our tests r²SCAN made most magnetic metals' net moments too large, a few by over half. A weak moment can be several times too large, and even a large one may not be real."], "caution": "Some of these results are doubtful; see the notes after them.", "values": {"magnetic_order": "ferrimagnetic", "kind_of_order_is_decided_in_this_method": false, "net_moment_μB_per_formula_unit": 0.14, "magnetisation_T": 0.02, "site_moments_μB": {"Cr": [0.7, 0.3, -0.87]}, "spin_polarisation_at_fermi_level_percent": 8, "with_spin_orbit": {"sizes_of_spin_moments_μB": {"Cr": {"from": 0.34, "to": 0.8}}, "net_spin_moment_μB_per_formula_unit": 0.08}, "without_it_on_the_same_k_points": {"sizes_of_spin_moments_μB": {"Cr": {"from": 0.34, "to": 0.8}}, "net_spin_moment_μB_per_formula_unit": 0.07}, "list_of_orders": [{"order": "spins opposed in 2/3 of the Cr–Cr pairs at 2.37 Å, 2/3 at 4.11 Å and 2/3 at 4.28 Å", "energy_meV_per_magnetic_atom": -7.4}, {"order": "spins opposed in all of the Cr–Cr pairs at 2.37 Å, none at 4.11 Å and all at 4.28 Å (0.7 μB on only 2/3 of the Cr)", "energy_meV_per_magnetic_atom": -6.3}, {"order": "spins opposed in 2/3 of the Cr–Cr pairs at 2.37 Å, 2/3 at 4.11 Å and 1/3 at 4.28 Å (0.2 μB on Cr)", "energy_meV_per_magnetic_atom": -0.1}, {"order": "no moments", "energy_meV_per_magnetic_atom": 0}]}, "structure": {"cell": {"a": 4.755, "c": 12.158}, "sites": [["W", "6c", 0, 0, 0.3778], ["Cr", "9d", 0.5, 0, 0.5], ["Ge", "3a", 0, 0, 0]], "relaxed_in": "r²SCAN", "starting_structure": "a calculated one from the Alexandria database"}, "ground_state": {"method": "r²SCAN", "program": "dft", "energy_above_hull_meV_per_atom": 152}, "notes_on_the_results": {"notes": ["Another order lies about as low in the rougher runs, and the net moment is small, so the kind of order isn't decided.", "By their coarse meshes of k-points, the list's energies can be several meV off.", "Spins are opposed in all of the Cr–Cr pairs at 2.38 Å. DFT often gives a metal weak moments that the real one lacks, so this one's may not be real.", "This is the lowest state found from 15 collinear starts. The list's distances and energies, per magnetic atom, are from rougher runs with fewer k-points, on the structure relaxed from parallel spins. The order that ends lowest has 2/3 at 2.37 Å, 1/3 at 4.11 Å and 2/3 at 4.28 Å opposed. With the two compared states relaxed and with the full k-points, this state lies 9.3 meV per magnetic atom below the state without moments. The order that is lowest in the list ends 0.8 meV per magnetic atom above this one. The atoms that count as magnetic here are 2/3 of the Cr."]}}